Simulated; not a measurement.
{"formula": "Li2AgAl", "space_group": "F-43m", "property": "Bader charges", "method": {"name": "r²SCAN, with Bader's analysis of the density", "program": "our DFT code", "known_error": "In our tests on over 100 crystals, our DFT code's and VASP's mean charges of an element differed by 0.01 e in the median, and by about 0.3 e at most, in perchlorates, where our DFT code's match a calculation with all the electrons."}, "notes": ["A Bader charge is not an oxidation state: in a salt it's usually smaller, and in an alloy it also counts how the atoms share the space.", "Our own script averages the atoms' charges, and gives any maximum of the density on a bond between two like atoms of a non-metal or metalloid to those atoms.", "Electrons between the atoms, as in an electride, count as an atom's unless the density has a maximum there."], "values": {"mean_charges_e": {"Li": 0.84, "Ag": -1.89, "Al": 0.2}, "mean_basin_volumes_Å3": {"Li": 3.6, "Ag": 33.8, "Al": 20.7}}, "structure": {"cell": {"a": 6.272}, "sites": [["Li", "4a", 0, 0, 0], ["Li", "4c", 0.25, 0.25, 0.25], ["Ag", "4b", 0.5, 0.5, 0.5], ["Al", "4d", 0.75, 0.75, 0.75]], "relaxed_in": "r²SCAN", "starting_structure": "a measured one from the Crystallography Open Database"}, "ground_state": {"method": "r²SCAN", "program": "our DFT code", "energy_above_hull_meV_per_atom": 0, "magnetic_order": "none"}, "run_times": {"this_property": ["Our DFT code, r²SCAN single point with Bader charges (4 atoms, 15×15×15 k-mesh): 5 s on 4 vCPUs (AMD EPYC)."]}}